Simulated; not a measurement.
{"formula": "CdZn4Te4S", "space_group": "Imm2", "property": "Seebeck coefficient against doping and temperature", "of": {"carriers": "electrons"}, "method": {"name": "Boltzmann equation at a constant relaxation time, on HSE06's bands with spin–orbit coupling, as our own script fitted them to its levels and r²SCAN's", "program": "The DFT code and BoltzTraP2 26.3.1", "known_error": "In our only tests with gaps over 1 eV in r²SCAN, on three oxides and TiCoSb, whose gaps reach 2.2 eV, it fell short of all 14 measured coefficients, typically by a third. Our checks add no k-points between the lines that a note describes, so a value can occasionally be off by several times what they show, above all where many bands cross near an edge, as in a supercell."}, "notes": ["Each mass is that of one parabolic band with as many electrons and the same conductivity or Seebeck coefficient.", "The values without an axis are for grains of all orientations side by side.", "While one sign of carrier conducts, the coefficient depends on how the relaxation time changes with energy, and not on its length. The second set of values has scattering in proportion to the density of states, which in doped crystals missed measurements by more, nearly always falling short, and sometimes had the wrong sign.", "Doping only moves the Fermi level in the static crystal's bands, which is crude at 10²¹ per cm³. Phonon drag and polarons are left out, and whether the crystal can be so doped or so heated isn't calculated.", "The remaining notes are on the crystal's structure and ground state.", "The gap in r²SCAN+rVV10 is typically 20 to 30% too narrow, by our tests.", "With spin–orbit coupling a gap in r²SCAN+rVV10 is usually too narrow, so it needn't be nearer the real one than the gap without."], "caution": "Some of these results are doubtful; see the notes after them.", "structure": {"cell": {"a": 4.276, "b": 21.19, "c": 6.039}, "sites": [["Cd", "2a", 0, 0, 0], ["Zn", "4d", 0, 0.2031, 0.0543], ["Zn", "4d", 0, 0.4078, 0.0528], ["Te", "4d", 0, 0.1009, 0.3018], ["Te", "4d", 0, 0.3045, 0.3023], ["S", "2b", 0, 0.5, 0.2638]], "relaxed_in": "r²SCAN+rVV10", "starting_structure": "a calculated one, made by putting other elements into a structure from the Materials Project or the Crystallography Open Database and relaxing it with the learned potential PET-OMat"}, "values": {"net_doping_per_cm3": [1e+18, 1e+19, 1e+20, 1e+21], "seebeck_coefficient_microvolt_per_K": {"300 K": [-238, -85, -24, null], "600 K": [-329, -150, -55, null], "900 K": [-388, -202, -87, null]}, "seebeck_coefficient_with_scattering_by_density_of_states_microvolt_per_K": {"300 K": [-191, -50, 4, null], "600 K": [-273, -100, 7, null], "900 K": [-324, -139, -2, null]}, "seebeck_coefficient_by_axis_microvolt_per_K": {"a": {"300 K": [-238, -84, -26, null], "600 K": [-328, -150, -63, null], "900 K": [-389, -205, -104, null]}, "b": {"300 K": [-239, -85, -22, null], "600 K": [-329, -150, -47, null], "900 K": [-386, -199, -72, null]}, "c": {"300 K": [-238, -85, -24, null], "600 K": [-328, -151, -54, null], "900 K": [-387, -202, -83, null]}}, "conductivity_over_relaxation_time_1e18_per_ohm_m_s": {"300 K": [0.2, 1.8, 12, null], "600 K": [0.18, 1.7, 12, null], "900 K": [0.17, 1.6, 11, null]}, "conductivity_over_relaxation_time_by_axis_1e18_per_ohm_m_s": {"a": {"300 K": [0.19, 1.7, 12, null], "600 K": [0.18, 1.6, 12, null], "900 K": [0.16, 1.5, 11, null]}, "b": {"300 K": [0.2, 1.8, 12, null], "600 K": [0.18, 1.7, 12, null], "900 K": [0.17, 1.6, 11, null]}, "c": {"300 K": [0.21, 1.9, 13, null], "600 K": [0.19, 1.8, 12, null], "900 K": [0.17, 1.7, 12, null]}}, "undoped_seebeck_coefficient_microvolt_per_K": {"900 K": -594}, "undoped_seebeck_coefficient_with_scattering_by_density_of_states_microvolt_per_K": {"900 K": -992}, "undoped_seebeck_coefficient_by_axis_microvolt_per_K": {"a": {"900 K": -271}, "b": {"900 K": -960}, "c": {"900 K": -664}}, "undoped_conductivity_over_relaxation_time_1e18_per_ohm_m_s": {"900 K": 4.6e-05}, "undoped_conductivity_over_relaxation_time_by_axis_1e18_per_ohm_m_s": {"a": {"900 K": 5.3e-05}, "b": {"900 K": 3.8e-05}, "c": {"900 K": 4.6e-05}}, "undoped_carriers_of_each_sign_per_cm3": {"900 K": 210000000000000.0}, "fermi_level_above_the_conduction_band_bottom_eV": {"300 K": [0.0, 0.11, 0.45, null], "600 K": [-0.06, 0.09, 0.43, null], "900 K": [-0.15, 0.05, 0.4, null]}, "conductivity_mass_in_electron_masses": {"300 K": [0.14, 0.15, 0.23, null], "600 K": [0.15, 0.16, 0.24, null], "900 K": [0.17, 0.18, 0.25, null]}, "seebeck_mass_in_electron_masses": {"300 K": [0.13, 0.14, 0.17, null], "600 K": [0.14, 0.14, 0.2, null], "900 K": [0.15, 0.15, 0.22, null]}, "highest_power_factor_over_relaxation_time_1e10_W_per_m_K2_s": {"300 K": 1.4, "600 K": 4.5, "900 K": 10}, "doping_at_that_power_factor_per_cm3": {"300 K": 4e+18, "600 K": 1e+20, "900 K": 2e+20}, "seebeck_coefficient_at_that_power_factor_microvolt_per_K": {"300 K": -134, "600 K": -55, "900 K": -80}, "with_a_coefficient_of_at_least_100_microvolt_per_K": {"highest_power_factor_over_relaxation_time_1e10_W_per_m_K2_s": {"600 K": 3.9, "900 K": 7.6}, "doping_at_that_power_factor_per_cm3": {"600 K": 1e+19, "900 K": 6e+19}, "seebeck_coefficient_at_that_power_factor_microvolt_per_K": {"600 K": -136, "900 K": -101}}, "gap_of_these_bands_eV": 1.8}, "ground_state": {"method": "r²SCAN+rVV10", "program": "dft", "energy_above_hull_meV_per_atom": 28, "magnetic_order": "none"}, "notes_on_the_results": {"notes": ["The bands are r²SCAN's, corrected by a fit to HSE06's own levels at 36 k-points. Near the edges the fit misses a point that is left out of it by about 1 meV, on average.", "The bands have a gap of 1.80 eV, against a gap of 1.38 eV in r²SCAN with spin–orbit coupling.", "Within 0.3 eV of their bottom, the conduction bands have minima at Γ (one valley).", "The sums count the calculated bands' states within 1.2 eV of the band edges, with BoltzTraP2's limit on the Fermi function's argument (fd._FD_XMAX) set to 60. For the second set, our script finds the mean squared velocity at each energy in bins of 0.005 meV, on up to eight randomly shifted k-meshes.", "BoltzTraP2 interpolated the bands from 202 k-points that symmetry leaves distinct, and misses further points near the edges by about 2 meV. The crystal's lattice planes lie up to 10.6 Å apart, so each k-point near a band edge was put on a line of 16 across the zone, at right angles to those planes. As a check, the sums were repeated with lines of half as many, and with a Fourier series that is smoother from one line to the next, each time with other random shifts. That changes the given tables of Seebeck coefficients and conductivities by 1% or less, with a coefficient's size taken as at least 86 μV/K and at most 500.", "The undoped values hang on the gap, and the coefficient above all on the assumption that electrons and holes have the same relaxation time. At 900 K they hold only for a perfect crystal, since a real one's defects can outnumber so few carriers. At 300 and 600 K so few carriers cross the gap that they aren't given.", "A null Seebeck coefficient at one doping is where the Fermi level would lie over 0.5 eV beyond the gap, which wasn't calculated.", "The highest power factor is sought among the dopings of 10¹⁷ to 10²¹ per cm³ that give the coefficient the carriers' own sign, and leave the Fermi level within 0.5 eV of the gap. At 600 and 900 K it is still rising at one of those limits. At 600 and 900 K its coefficient is under 100 μV/K in size, so the carriers' own conduction of heat would leave a poor thermoelectric."]}, "run_times": {"this_property": ["r²SCAN single point (10 atoms, 36 k-points): 5 s on 4 vCPUs (AMD EPYC 9R45).", "r²SCAN single point (10 atoms, 200 k-points): 8 s on 16 vCPUs (Intel Xeon).", "r²SCAN single point with band energies, 2 runs (10 atoms, 36 k-points): 15 s (bands at 4 k-points) and 32 s (bands at 60 k-points) on 4 vCPUs (Intel Xeon).", "r²SCAN+SOC single point with band energies, 4 runs (10 atoms, 36 k-points): from 12 s (bands at 6 k-points) to 31 s (bands at 57 k-points) on 16 vCPUs (AMD EPYC), summing to 84 s.", "Gaussian-process model of a hybrid's correction to the bands, 3 runs: 1 to 2 s each on 4 vCPUs (Intel Xeon), summing to 4 s.", "HSE06+SOC single point with band energies, 2 runs (10 atoms, 15 k-points, light settings): 2.8 min (bands at 12 k-points) and 3.7 min (bands at 18 k-points) on 16 vCPUs (AMD EPYC).", "r²SCAN+SOC single point with band energies, 2 runs (10 atoms, 36 k-points, bands at 59 k-points): 35 to 51 s each on 16 vCPUs (Intel Xeon).", "BoltzTraP2, band interpolation and Boltzmann transport, 3 runs (10 atoms, 12 bands): from 13 s (125 irreducible k-points) to 16 s (202 irreducible k-points) on 4 vCPUs (AMD EPYC), summing to 44 s.", "BoltzTraP2, band interpolation and search for valleys (10 atoms, 12 bands, 90 irreducible k-points): 4 s on 4 vCPUs (AMD EPYC).", "Together these used 2.7 vCPU-hours."]}}